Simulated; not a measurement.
{"formula": "Fe3C", "space_group": "Pnma", "property": "relaxed structure and ground state", "method": {"name": "r²SCAN+rVV10", "program": "dft", "in_general": "The crystal is relaxed with density functional theory in a plane-wave PAW code, using r²SCAN+rVV10, with spin. That is r²SCAN, a meta-GGA functional, with the nonlocal rVV10 term for dispersion forces. DFT starts from a learned potential's guess (PET-MAD or PET-OMat) where that lies near the starting structure, and from the starting structure too where the guess goes far. A few collinear magnetic orders are tried wherever a moment survives, and the relaxation keeps the starting symmetry unless such an order lowers it. All this is at 0 K, for perfectly ordered crystals, without zero-point energy, spin–orbit coupling or a Hubbard U.", "caveats": ["In our tests, without rVV10, r²SCAN made most magnetic metals' net moments too large, a few by over half. A weak moment can be several times too large, and even a large one may not be real.", "r²SCAN puts the magnetic metals Cr, Fe and Co too low in energy beside many of their compounds, so one that has been made can seem unstable, most of all where that element is among its competing phases. In our tests, the formation energies of CoSb, Co₂P, Zr₂Co, HfCo₂, FeGe, FeSi and Cr₃Si lay about 0.1 to 0.2 eV per atom above measured ones, but those of Pt's alloys with Cr or Fe (CrPt₃, FePt, FePt₃ and Fe₃Pt) lay about as far below."]}, "notes": ["r²SCAN puts the magnetic metals Cr, Fe and Co too low in energy beside many of their compounds, so one that has been made can seem unstable, most of all where that element is among its competing phases. In our tests, the formation energies of CoSb, Co₂P, Zr₂Co, HfCo₂, FeGe, FeSi and Cr₃Si lay about 0.1 to 0.2 eV per atom above measured ones, but those of Pt's alloys with Cr or Fe (CrPt₃, FePt, FePt₃ and Fe₃Pt) lay about as far below.", "In our tests, without rVV10, r²SCAN made most magnetic metals' net moments too large, a few by over half. A weak moment can be several times too large, and even a large one may not be real."], "structure": {"cell": {"a": 5.16, "b": 6.52, "c": 4.532}, "sites": [["Fe", "4c", 0.0384, 0.25, 0.1633], ["Fe", "8d", 0.1749, 0.0615, 0.663], ["C", "4c", 0.3745, 0.25, 0.9377]], "relaxed_in": "r²SCAN+rVV10", "starting_structure": "a measured one from the Crystallography Open Database", "before_relaxation": {"space_group": "Pnma", "cell": {"a": 5.092, "b": 6.741, "c": 4.527}, "sites": [["Fe", "4c", 0.0388, 0.25, 0.1578], ["Fe", "8d", 0.1834, 0.0689, 0.6656], ["C", "4c", 0.3764, 0.25, 0.9426]]}}, "values": {"volume_Å3_per_atom": 9.53, "density_g_per_cm3": 7.82, "formation_energy_eV_per_atom": 0.136, "cohesive_energy_eV_per_atom": 5.48, "band_gap_eV": 0.0, "magnetic_order": "ferromagnetic", "net_spin_moment_μB_per_formula_unit": 6.91, "largest_atomic_spin_moment_μB": 2.44}, "measured": ["Measured at an unlisted temperature: a = 5.092 Å, b = 6.741 Å and c = 4.527 Å (Fruchart et al., Journal of Solid State Chemistry, 1984; COD 1008725). The relaxed volume is 1.9% smaller. In the measured cell, the relaxed fractional coordinates put every atom within 0.07 Å of its measured place."], "notes_on_the_results": {"notes": ["Relaxed Fe₃C: space group Pnma, 16 atoms in the primitive cell, 9.53 Å³ per atom, 7.82 g/cm³", "Neighbours: Fe1 has 2 C at 2.00 and 2.01 Å (146° apart) and 12 Fe at 2.44 to 2.70 Å. Fe2 has 3 C (2 at 2.03 and 1 at 2.29 Å, the nearest two 99° apart) and 11 Fe at 2.44 to 2.70 Å. C has 8 Fe (6 at 2.00 to 2.03 and 2 at 2.29 Å).", "Formation energy: 0.136 eV per atom, from ferromagnetic bcc Fe (space group Im-3m) and graphite (space group P6_3/mmc).", "Cohesive energy: 5.48 eV per atom, from free atoms. The elements' own are Fe 4.92, C 7.71. The calculated values leave out spin–orbit coupling, which lowers the cohesive energy of this crystal by 0.04 eV per atom, to 5.44. That estimate has only the changes in the elements' own cohesive energies.", "Magnetism: ferromagnetic, with a net moment of 6.91 μB per formula unit (μ₀M = 2.114 T). The moments within atomic spheres, whose radii are about 0.4 of each atom's shortest bond and so grow with it, are Fe1 2.44, Fe2 2.30, C −0.17 μB.", "This is the lowest state found from 16 collinear starts. On the structure relaxed from parallel spins, rougher runs with fewer k-points give the states these energies in meV per Fe, by the share of pairs that are opposed: parallel, 0; none of Fe1–Fe2 at 2.44 Å, half of Fe2–Fe2 at 2.46 Å and all of Fe1–Fe2 at 2.51 Å, +151; none of Fe1–Fe2 at 2.44 Å, half of Fe2–Fe2 at 2.46 Å and none of Fe1–Fe2 at 2.51 Å, +170; all of Fe1–Fe2 at 2.44 Å, half of Fe2–Fe2 at 2.46 Å and none of Fe1–Fe2 at 2.51 Å, +190. With each relaxed and with the full k-points, the best other state lies 133 meV per Fe higher. The list leaves out further states, from +206 up.", "Band gap (r²SCAN+rVV10): none, so it is a metal. The density of states at the Fermi level, averaged over about 0.1 eV, is 0.52 per eV per atom. Its spin polarisation is 34%, in favour of the minority spin."]}, "run_times": {"this_calculation": ["r²SCAN+rVV10 single point, 2 runs (16 atoms): 18 s (200 k-points, light settings) and 54 s (72 k-points, spin-polarised) on 4 vCPUs (AMD EPYC).", "r²SCAN+rVV10 single point, 17 runs (spin-polarised): from 15 s (16 atoms, 200 k-points, light settings) to 72 s (16 atoms, 560 k-points) on 16 vCPUs, summing to 9.4 min.", "r²SCAN+rVV10 relaxation, 5 runs (16 atoms, 240 k-points, spin-polarised): from 71 s (2 steps) to 4.8 min (10 steps) on 16 vCPUs (AMD EPYC), summing to 15 min.", "r²SCAN+rVV10 single point with band energies (16 atoms, 560 k-points, bands at 250 k-points, spin-polarised): 61 s on 16 vCPUs (AMD EPYC).", "Together these used 6.9 vCPU-hours."]}}